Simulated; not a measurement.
{"formula": "C14H12BrClOS", "space_group": "P1", "property": "effective masses", "method": {"name": "r²SCAN+rVV10 without spin–orbit coupling or phonons, as the bare bands' conductivity masses, averaged over each edge's carriers at 300 K", "program": "The DFT code and BoltzTraP2 26.3.1"}, "notes": ["A carrier's mass is the harmonic mean over directions.", "The distance to the next band is the least at one k-point, among the states within 0.1 eV of the edge.", "A density-of-states mass gives the effective density of states at 300 K, and can lie under the conductivity mass where a band isn't parabolic.", "Values are capped at 50 mₑ. A heavier mass is only rough, and the interpolation's noise can make it far too light.", "Coordinates of k are in the reciprocal axes of the conventional cell.", "The remaining notes are on the crystal's structure and ground state.", "In a crystal of molecules, the gap in r²SCAN+rVV10 was typically 35 to 45% narrower than by G₀W₀ in our tests."], "structure": {"cell": {"a": 9.007, "b": 9.684, "c": 9.858, "alpha": 84.13, "beta": 62.04, "gamma": 62.55}, "sites": [["C", "1a", 0, 0, 0], ["C", "1a", 0.0041, 0.5095, 0.8686], ["C", "1a", 0.0118, 0.5227, 0.0046], ["C", "1a", 0.0281, 0.8116, 0.4277], ["C", "1a", 0.053, 0.8366, 0.5643], ["C", "1a", 0.0663, 0.5371, 0.4108], ["C", "1a", 0.0951, 0.0148, 0.7298], ["C", "1a", 0.1406, 0.035, 0.9828], ["C", "1a", 0.1902, 0.4147, 0.0149], ["C", "1a", 0.2374, 0.0472, 0.7129], ["C", "1a", 0.2627, 0.0558, 0.8399], ["C", "1a", 0.3539, 0.447, 0.907], ["C", "1a", 0.5051, 0.1827, 0.1507], ["C", "1a", 0.5073, 0.1635, 0.2914], ["C", "1a", 0.5663, 0.2842, 0.0598], ["C", "1a", 0.5721, 0.2459, 0.3372], ["C", "1a", 0.6332, 0.365, 0.1056], ["C", "1a", 0.6354, 0.3465, 0.2462], ["C", "1a", 0.6727, 0.656, 0.5689], ["C", "1a", 0.688, 0.7295, 0.9775], ["C", "1a", 0.6919, 0.7409, 0.1153], ["C", "1a", 0.7516, 0.7571, 0.5347], ["C", "1a", 0.7909, 0.4945, 0.5237], ["C", "1a", 0.8438, 0.6126, 0.8546], ["C", "1a", 0.854, 0.6385, 0.1281], ["C", "1a", 0.9487, 0.6989, 0.4553], ["C", "1a", 0.977, 0.9895, 0.8727], ["C", "1a", 0.9878, 0.4351, 0.445], ["H", "1a", 0.0807, 0.3093, 0.4094], ["H", "1a", 0.1247, 0.4183, 0.7723], ["H", "1a", 0.1639, 0.7724, 0.3212], ["H", "1a", 0.1654, 0.4244, 0.1337], ["H", "1a", 0.2196, 0.4911, 0.3489], ["H", "1a", 0.2356, 0.2925, 0.9789], ["H", "1a", 0.329, 0.0646, 0.6005], ["H", "1a", 0.3655, 0.4603, 0.7915], ["H", "1a", 0.3758, 0.078, 0.8275], ["H", "1a", 0.4599, 0.1164, 0.1107], ["H", "1a", 0.4588, 0.0851, 0.3628], ["H", "1a", 0.5195, 0.7035, 0.6312], ["H", "1a", 0.5629, 0.81, 0.9665], ["H", "1a", 0.5682, 0.828, 0.2134], ["H", "1a", 0.6867, 0.4398, 0.0315], ["H", "1a", 0.6882, 0.4077, 0.2829], ["H", "1a", 0.6598, 0.8829, 0.5707], ["H", "1a", 0.7306, 0.4147, 0.5497], ["H", "1a", 0.8396, 0.6004, 0.7486], ["H", "1a", 0.8576, 0.648, 0.235], ["H", "1a", 0.8671, 0.9622, 0.8868], ["H", "1a", 0.9101, 0.9797, 0.1116], ["H", "1a", 0.928, 0.9261, 0.4167], ["H", "1a", 0.9335, 0.8461, 0.6756], ["O", "1a", 0.2361, 0.0087, 0.4257], ["O", "1a", 0.5967, 0.1429, 0.8244], ["S", "1a", 0.0593, 0.0227, 0.5647], ["S", "1a", 0.5919, 0.2895, 0.8678], ["Br", "1a", 0.2821, 0.6586, 0.5557], ["Br", "1a", 0.3279, 0.6408, 0.9785], ["Cl", "1a", 0.1664, 0.0482, 0.1442], ["Cl", "1a", 0.5783, 0.2182, 0.5122]], "relaxed_in": "r²SCAN+rVV10", "starting_structure": "a measured one from the Crystallography Open Database"}, "values": {"electron_mass_mₑ": 13, "electron_masses_by_direction_mₑ": {"at 7° from c": 7.4, "at 21° from [1−10]": 12, "at 13° from [110]": "over 50"}, "electron_density_of_states_mass_mₑ": 7.8, "effective_density_of_conduction_states_at_300_K_per_cm3": 5.5e+20, "conduction_bottom_at": "zone-boundary point k = (0.5, 0.5, 0.5)", "distance_to_the_next_conduction_band_eV": 0.17, "hole_mass_mₑ": 16, "hole_masses_by_direction_mₑ": {"at 24° from a": 11, "at 11° from [11−1]": 18, "at 6° from [1−1−1]": 27}, "hole_density_of_states_mass_mₑ": 9.7, "effective_density_of_valence_states_at_300_K_per_cm3": 7.6e+20, "valence_top_at": "zone-boundary point k = (0, 0.5, −0.5)", "distance_to_the_next_valence_band_eV": 0.0}, "ground_state": {"method": "r²SCAN+rVV10", "program": "dft", "energy_above_hull_meV_per_atom": 208, "magnetic_order": "none"}, "notes_on_the_results": {"notes": ["Electrons, whose edge lies at the zone-boundary point k = (0.5, 0.5, 0.5): 7.40 mₑ at 7° from c, 12.2 at 21° from [1−10] and 53 at 13° from [110], with a harmonic mean of 12.7. Their density-of-states mass, with all bands and valleys, is 7.80 mₑ. At the edge's own wavevector, the next band lies 0.39 eV higher. Among the states within 0.1 eV of the edge, that vertical distance falls to about 0.17 eV."], "on_the_method": {"known_error": "We have no test on crystals of molecules or on bands as narrow as its electrons' and holes', whose masses depend strongly on the functional, and whose real carriers often hop as small polarons."}}, "run_times": {"this_property": ["r²SCAN+rVV10 single point with band energies, 4 runs (60 atoms, 3×3×3 k-mesh): from 71 s (bands at 61 k-points) to 3.3 min (bands at 320 k-points) on 16 vCPUs (Intel Xeon), summing to 9.2 min.", "BoltzTraP2, band interpolation and Boltzmann transport (60 atoms, 7 bands, 234 irreducible k-points): 2 s on 4 vCPUs (AMD EPYC).", "Together these used 2.5 vCPU-hours."]}}